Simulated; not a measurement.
{"formula": "Sc3SnB", "space_group": "Pm-3m", "property": "relaxed structure and formation energy", "method": {"name": "r²SCAN", "program": "dft", "known_error": "On alloys and other crystals with few anions or none in our tests, it missed measured formation enthalpies by 0.05 eV per atom and volumes by 1.5% on average."}, "notes": ["A learned potential took the relaxation's first steps, and DFT finished it. No distortion of lower symmetry was looked for, except any that an order of spins or orbitals brings, so the crystal may be unstable against one.", "The values with spin–orbit coupling rest on a further run, with no atom moved. All the others leave it out.", "The hull is built from a list of measured and predicted phases of these elements, in the same method. Most of those were relaxed by a learned potential and then loosely by DFT, which in a few left the potential's cell as it was.", "In our tests the cohesive energies of 22 transition metals missed by 0.4 eV per atom on average, and a compound carries its elements' errors in proportion.", "Our list of phases has no other structure of this formula, so none was compared.", "r²SCAN puts grey tin, the reference for Sn, about 0.1 eV per atom too far below white tin, the metal (against the real difference in Mehl et al., arXiv:2010.07168). So a metal's formation energy can be about 0.1 eV too high for each Sn atom, as our fit to measured intermetallics also finds, with a wide scatter. That changes its energy above the hull only where elemental Sn is a competing phase."], "caution": "Some of these results are doubtful; see the notes after them.", "structure": {"cell": {"a": 4.647}, "sites": [["Sc", "3c", 0, 0.5, 0.5], ["Sn", "1a", 0, 0, 0], ["B", "1b", 0.5, 0.5, 0.5]], "relaxed_in": "r²SCAN", "before_relaxation": {"source": "a measured one from the Crystallography Open Database", "space_group": "Pm-3m", "cell": {"a": 4.571}, "sites": [["Sc", "3c", 0, 0.5, 0.5], ["Sn", "1a", 0, 0, 0], ["B", "1b", 0.5, 0.5, 0.5]]}}, "values": {"formation_energy_eV_per_atom": -0.688, "energy_above_hull_meV_per_atom": 0, "cohesive_energy_eV_per_atom": 4.99, "band_gap_eV": 0.0, "states_at_fermi_level_per_eV_per_atom": 0.24, "unenhanced_sommerfeld_coefficient_mJ_per_K2_per_mol_of_atoms": 0.57, "density_g_per_cm3": 4.37, "volume_Å3_per_atom": 20.07, "magnetic_order": "none", "formation_energy_with_spin_orbit_eV_per_atom": -0.688, "band_gap_with_spin_orbit_eV": 0.0, "states_at_fermi_level_with_spin_orbit_per_eV_per_atom": 0.24, "dimensions_of_bonding": 3, "is_polar": false, "nearest_neighbours_Å": {"Sc–B": 2.32, "Sc–Sn": 3.29}, "neighbours": {"Sc": "2 B at 2.32 Å (180° apart), 8 Sc at 3.29 Å and 4 Sn at 3.29 Å", "Sn": "12 Sc at 3.29 Å [cuboctahedron]", "B": "6 Sc at 2.32 Å [BSc₆ octahedron]"}, "lowest_mixture_of_other_formulas": [{"formula": "Sc3Sn", "space_group": "P6_3/mmc", "share_of_atoms": 0.5, "formation_energy_eV_per_atom": -0.509, "structure_is_from": "the Materials Project"}, {"formula": "ScB2", "space_group": "P6/mmm", "share_of_atoms": 0.3, "formation_energy_eV_per_atom": -0.903, "structure_is_from": "the Materials Project"}, {"formula": "Sc5Sn3", "space_group": "P6_3/mcm", "share_of_atoms": 0.2, "formation_energy_eV_per_atom": -0.753, "structure_is_from": "the Materials Project"}], "energy_above_that_mixture_meV_per_atom": -11}, "measured": ["Measured at an unlisted temperature: a = 4.571 Å (Holleck, Journal of the Less Common Metals, 1977; COD 1511324). The relaxed volume is 5.1% larger.", "Measured: volume 19.10 Å³/atom (diffraction)."], "notes_on_the_results": {"notes": ["The states at the Fermi level are averaged over about 0.1 eV. Its bands overlap so little that this average may be what gives it most of them, so they and the Sommerfeld coefficient are only rough.", "Its volume ends 5% larger than in the measured structure from which it began, which is beyond the usual error.", "The formation energy is relative to hcp Sc (ferromagnetic in r²SCAN, unlike the real metal; the moments lower it by about 40 meV per atom), grey Sn and α-rhombohedral B.", "The relaxed crystal is itself among the listed phases, one from the Materials Project, and the Materials Project or the COD lists a sample in its space group.", "No lower state came from starting with parallel spins.", "It has no gap, as the valence and conduction bands overlap, by at least 0.16 eV.", "With spin–orbit coupling it has no gap, as the valence and conduction bands overlap by at least 0.16 eV. Without it there is none, as they overlap by at least 0.16 eV. The two overlaps come from different k-points, so a change in them needn't all be the coupling's."]}, "run_times": {"relaxation_and_ground_state": ["r²SCAN single point, 5 runs (5 atoms): from 2 s (500 k-points, light settings) to 6 s (500 k-points, spin-polarised, light settings) on 4 vCPUs (AMD EPYC), summing to 18 s.", "r²SCAN relaxation (5 atoms, 500 k-points, 4 steps): 6 s on 4 vCPUs (AMD EPYC).", "r²SCAN single point with band energies, 4 runs (5 atoms, 500 k-points): from 3 s (bands at 7 k-points) to 7 s (bands at 289 k-points) on 4 vCPUs (AMD EPYC), summing to 18 s.", "r²SCAN single point with density of states (5 atoms, 256 k-points, 2,048-point k-mesh for the density of states): 4 s on 4 vCPUs (AMD EPYC).", "r²SCAN+SOC single point with density of states (5 atoms, 256 k-points, 2,048-point k-mesh for the density of states): 8 s on 16 vCPUs (AMD EPYC).", "r²SCAN+SOC single point with band energies (5 atoms, 256 k-points, bands at 11 k-points): 13 s on 4 vCPUs (AMD EPYC).", "Together these used 6.1 vCPU-minutes."]}}